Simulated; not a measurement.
{"formula": "ZrIrBi", "space_group": "F-43m", "property": "Seebeck coefficient against doping and temperature", "of": {"carriers": "electrons"}, "method": {"name": "Boltzmann equation at a constant relaxation time, on HSE06's bands with spin–orbit coupling, as our own script fitted them to its levels and r²SCAN's", "program": "The DFT code and BoltzTraP2 26.3.1", "known_error": "In our tests on 16 doped crystals with gaps under 1 eV in r²SCAN, it missed 66 measured coefficients by 20 μV/K in the median, and nine in ten by under 70."}, "notes": ["BoltzTraP2 interpolated the bands from 81 k-points that symmetry leaves distinct, and misses further points near the edges by about 1 meV.", "In an intermetallic compound of a transition metal, HSE06 can make the gap far too wide.", "Each mass is that of one parabolic band with as many electrons and the same conductivity or Seebeck coefficient. Those are of the electrons alone, and count the undoped crystal's own among them.", "While one sign of carrier conducts, the coefficient depends on how the relaxation time changes with energy, and not on its length. The second set of values has scattering in proportion to the density of states, which in doped crystals missed measurements by more, nearly always falling short, and sometimes had the wrong sign.", "Doping only moves the Fermi level in the static crystal's bands, which is crude at 10²¹ per cm³. Phonon drag and polarons are left out, and whether the crystal can be so doped or so heated isn't calculated.", "The remaining notes are on the crystal's structure and ground state.", "Without spin–orbit coupling, the gap in r²SCAN of a compound of Pb, Bi or Po can be far wider than the real one, as it is in PbTe and Bi₂Te₃.", "With spin–orbit coupling a gap in r²SCAN is usually too narrow, so it needn't be nearer the real one than the gap without."], "caution": "Some of these results are doubtful; see the notes after them.", "structure": {"cell": {"a": 6.443}, "sites": [["Zr", "4a", 0, 0, 0], ["Ir", "4c", 0.25, 0.25, 0.25], ["Bi", "4b", 0.5, 0.5, 0.5]], "relaxed_in": "r²SCAN", "starting_structure": "a calculated one, made by putting other elements into a structure from the Materials Project or the Crystallography Open Database and relaxing it with the learned potential PET-OMat"}, "values": {"net_doping_per_cm3": [1e+18, 1e+19, 1e+20, 1e+21], "seebeck_coefficient_microvolt_per_K": {"300 K": [-242, -91, -31, null], "600 K": [-342, -166, -64, null], "900 K": [-379, -225, -99, null]}, "seebeck_coefficient_with_scattering_by_density_of_states_microvolt_per_K": {"300 K": [-182, -42, 2, null], "600 K": [-270, -95, -1, null], "900 K": [-321, -142, -14, null]}, "conductivity_over_relaxation_time_1e18_per_ohm_m_s": {"300 K": [0.18, 1.5, 8.1, null], "600 K": [0.15, 1.3, 7.8, null], "900 K": [0.13, 1.1, 7.3, null]}, "undoped_seebeck_coefficient_microvolt_per_K": {"600 K": -319, "900 K": -187}, "undoped_seebeck_coefficient_with_scattering_by_density_of_states_microvolt_per_K": {"600 K": -632, "900 K": -418}, "undoped_conductivity_over_relaxation_time_1e18_per_ohm_m_s": {"600 K": 0.0019, "900 K": 0.042}, "undoped_carriers_of_each_sign_per_cm3": {"600 K": 9900000000000000.0, "900 K": 2.6e+17}, "fermi_level_above_the_conduction_band_bottom_eV": {"300 K": [0.0, 0.1, 0.35, null], "600 K": [-0.07, 0.07, 0.33, null], "900 K": [-0.17, 0.02, 0.31, null]}, "conductivity_mass_in_electron_masses": {"300 K": [0.16, 0.19, 0.35, null], "600 K": [0.19, 0.22, 0.36, null], "900 K": [0.24, 0.26, 0.38, null]}, "seebeck_mass_in_electron_masses": {"300 K": [0.14, 0.15, 0.22, null], "600 K": [0.15, 0.16, 0.23, null], "900 K": [0.17, 0.18, 0.26, null]}, "highest_power_factor_over_relaxation_time_1e10_W_per_m_K2_s": {"300 K": 1.3, "600 K": 3.6, "900 K": 9.1}, "doping_at_that_power_factor_per_cm3": {"300 K": 4e+18, "600 K": 2e+19, "900 K": 3e+20}, "seebeck_coefficient_at_that_power_factor_microvolt_per_K": {"300 K": -137, "600 K": -135, "900 K": -78}, "with_a_coefficient_of_at_least_100_microvolt_per_K": {"highest_power_factor_over_relaxation_time_1e10_W_per_m_K2_s": {"900 K": 7.2}, "doping_at_that_power_factor_per_cm3": {"900 K": 1e+20}, "seebeck_coefficient_at_that_power_factor_microvolt_per_K": {"900 K": -101}}, "gap_of_these_bands_eV": 0.77}, "ground_state": {"method": "r²SCAN", "program": "dft", "energy_above_hull_meV_per_atom": 0, "magnetic_order": "none"}, "notes_on_the_results": {"notes": ["The bands are r²SCAN's, corrected by a fit to HSE06's own levels at 58 k-points. Near the edges the fit misses a point that is left out of it by about 1 meV, on average.", "The bands have a gap of 0.77 eV, against a gap of 0.42 eV in r²SCAN with spin–orbit coupling.", "Within 0.3 eV of their bottom, the conduction bands have minima at Γ (one valley).", "The undoped crystal's own electrons and holes change the coefficient by 10 μV/K or more up to 10¹⁸ per cm³ at 900 K, and the second set's often at heavier doping and lower temperature too. Those values hang on the gap, and on giving electrons and holes the same relaxation time.", "The undoped values hang on the gap, and the coefficient above all on the assumption that electrons and holes have the same relaxation time. At 600 K they hold only for a perfect crystal, since a real one's defects can outnumber so few carriers. At 300 K the gap is too wide for the sums to give them.", "A null Seebeck coefficient at one doping is where the Fermi level would lie over 0.5 eV beyond the gap, which wasn't calculated.", "The highest power factor is sought among the dopings of 10¹⁷ to 10²¹ per cm³ that give the coefficient the carriers' own sign, and leave the Fermi level within 0.5 eV of the gap. At 900 K it is still rising at one of those limits. At 900 K its coefficient is under 100 μV/K in size, so the carriers' own conduction of heat would leave a poor thermoelectric."]}, "run_times": {"this_property": ["r²SCAN+SOC single point with band energies, 8 runs (3 atoms, 7×7×7 k-mesh): from 12 s (bands at 7 k-points) to 18 s (bands at 51 k-points) on 4 vCPUs (Intel Xeon), summing to 1.9 min.", "Gaussian-process model of a hybrid's correction to the bands, 3 runs: 1 to 2 s each on 4 vCPUs (AMD EPYC), summing to 5 s.", "HSE06+SOC single point with band energies, 2 runs (3 atoms, 5×5×5 k-mesh, light settings): 72 s (bands at 28 k-points) and 1.8 min (bands at 20 k-points) on 16 vCPUs (Intel Xeon).", "BoltzTraP2, band interpolation and Boltzmann transport (3 atoms, 10 bands, 81 irreducible k-points): 15 s on 4 vCPUs (AMD EPYC).", "BoltzTraP2, band interpolation and search for valleys (3 atoms, 10 bands, 81 irreducible k-points): 10 s on 4 vCPUs (AMD EPYC).", "Together these used 58 vCPU-minutes."]}}